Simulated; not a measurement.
{"formula": "YNiIn", "space_group": "P-62m", "property": "surface energy and work function", "of": {"face": "(0 0 0 1)", "terminations": ["Ni2In3, with Y3Ni at 1.88 Å beneath it as cut", "Y3Ni, with Ni2In3 at 1.88 Å beneath it as cut"]}, "method": {"name": "r²SCAN on a slab", "program": "dft", "known_error": "In our r²SCAN tests, work functions were 0.2 eV too low on average and up to 0.7 (37 faces of 16 crystals), and five elements' mean surface energies within 21% of measurement; compounds' are untested."}, "notes": ["The slab has no spin, so any moment that Ni would take up at the face is left out.", "The surface stress is rough: in our test on one face of a metal, it went from 0.8 to 1.9 N/m with the mesh and the thickness.", "The cut breaks 18.8 Y–In (3.12 to 3.27 Å), 12.5 Y–Ni (2.93 Å) and 6.3 Ni–In (2.66 Å) bonds per nm², for the two new faces together.", "The slab's two sides differ, so its energy and stress are their means, and any pair of numbers is in the order of the terminations.", "The slab is bare and stoichiometric. A learned potential (PET-OMat) chose its cut and starting positions, from which r²SCAN relaxed it, with its middle held. A reconstruction may have been missed, and no other thickness was tried."], "caution": "The crystal's structure or ground state is in some doubt; see the notes after the results.", "values": {"mean_surface_energy_J_per_m2": 1.41, "work_function_eV": [4.06, 3.0], "mean_tensile_surface_stress_averaged_over_directions_N_per_m": 1.1, "outer_atoms_move_out_from_slab_middle_A": [{"Ni": -0.2, "In": -0.01}, {"Y": -0.1, "Ni": -0.15}]}, "structure": {"cell": {"a": 7.432, "c": 3.766}, "sites": [["Y", "3f", 0.4113, 0, 0], ["Ni", "1a", 0, 0, 0], ["Ni", "2d", "1/3", "2/3", 0.5], ["In", "3g", 0.7468, 0, 0.5]], "relaxed_in": "r²SCAN", "starting_structure": "a calculated one from the Materials Project", "slab": {"atoms": 27, "thickness_A": 11.3, "surface_cell": {"a": 7.43, "b": 7.43, "gamma": 120.0}}}, "ground_state": {"method": "r²SCAN", "program": "dft", "energy_above_hull_meV_per_atom": 3, "magnetic_order": "none"}, "notes_on_the_results": {"notes": ["The remaining notes are on the crystal's structure and ground state.", "Learned potentials relaxed some other structures of this formula and put them higher, and DFT didn't calculate them, so one may still be lower."]}, "run_times": {"this_property": ["The learned potential PET-OMat, first guess at the structure, which DFT may not use (9 atoms): 8 s on 4 vCPUs (Intel Xeon).", "The learned potential PET-OMat, screening and relaxations of candidate slabs, 3 runs (at most 112 atoms): from 37 s (1 face) to 4.4 min (10 faces) on 16 vCPUs (AMD EPYC), summing to 5.9 min.", "r²SCAN relaxation in a fixed cell, 3 runs (cell with vacuum): from 22 s (27 atoms, 25 k-points, 5 steps) to 54 s (36 atoms, 25 k-points, 5 steps) on 16 vCPUs (AMD EPYC), summing to 1.7 min.", "r²SCAN single point, 3 runs (cell with vacuum): from 25 s (27 atoms, 64 k-points) to 83 s (36 atoms, 49 k-points) on 16 vCPUs (AMD EPYC), summing to 2.4 min.", "r²SCAN single point, 3 runs (9 atoms): from 31 s (1,152 k-points) to 2.1 min (1,320 k-points) on 4 vCPUs (AMD EPYC), summing to 4.5 min.", "Together these used 3.0 vCPU-hours.", "These runs were for 3 cuts of its faces together."]}}